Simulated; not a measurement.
{"material": "amorphous SiO₂/largely crystalline HfO₂ with an oxide layer of 75% B and 25% Ba", "family": "dipole layers between amorphous silica and largely crystalline hafnia", "design": {"dopant": "B", "codopant": "Ba", "share": 25}, "added_cations_1e14_per_cm2": {"B": 5.44, "Ba": 1.81}, "method": "Learned potentials made this structure. NEP89 quenched the two films, and PET-MAD relaxed them, and then, with every mass set to 25 u, melted the middle of the stack at 5000 K, held it at 3200 K for 4.5 ps, cooled it to 1400 K in 9 ps and then to 100 K, and relaxed it. r²SCAN at 500 eV (PAW, Γ point, dipole correction) then relaxed it for up to 12 steps, towards 0.12 eV/Å. Atoms tagged 0 stayed where the potentials put them, and those tagged 2 moved as one body. The undoped stacks' and crystalline oxides' values were calculated beforehand in the DFT code, with the same PAW files. A threshold shift is the vacuum step of a blank, which is the same stack with a layer of HfO₂, less this stack's.", "check_against_measurements": "This method missed its check: for six elements, differences between mean shifts were 0.32 V off, where 0.25 was allowed and predicting no change gives 0.44. That supports a large change's direction, and not its size. The other quantities are unchecked. No measured shift was compared for B. No measured shift was compared for Ba.", "limits": "There is no silicon channel, gate metal or fixed charge, and the layer was put at the interface by hand. The potentials have no explicit long-range electrostatics. PET-MAD's energies favour large dipoles more than r²SCAN's do, so it probably exaggerates differences between layers. The slab's free faces can set its gap. The melt's height is fixed by an assumed volume for each oxide, which the added thickness mostly repeats.", "note": "This is one small glass. Its step scatters from glass to glass by 0.6 to 1.2 V, depending on the layer, so only the mean of many is a prediction. A state's shares are as the DFT code divides it among the atoms, and another division would give other shares.", "zero_of_the_shifts": "The blank only adds HfO₂ to HfO₂, which should shift nothing, yet its vacuum step lies 0.26 ± 0.05 V from that of the stack with no layer, for an unknown cause. So the zero of these shifts is unsure by about that much, and those from the blank were mostly more negative than the measured ones.", "threshold_shift_of_all_cells_V": {"mean": -0.662, "standard_error": 0.083, "cells": 128, "mean_from_the_stack_with_no_layer": -0.397}, "r2SCAN": {"vacuum_step_hafnia_less_silica_eV": -1.52, "slab_gap_eV": 3.835, "highest_filled_state_shares": {"Si": 0.01, "O": 0.92, "Hf": 0.0, "B": 0.04, "Ba": 0.02}, "lowest_empty_state_shares": {"Si": 0.0, "O": 0.38, "Hf": 0.62, "B": 0.0, "Ba": 0.0}, "threshold_shift_V": -0.312, "largest_force_left_eV_per_angstrom": 0.098, "dopants": {"B": {"effective_coordination_number": 2.95, "oxygen_bond_angstrom": 1.369, "share_of_its_oxygens_on_Si": 0.31, "share_of_its_oxygens_on_Hf": 0.56}, "Ba": {"effective_coordination_number": 6.94, "oxygen_bond_angstrom": 2.784, "share_of_its_oxygens_on_Si": 0.38, "share_of_its_oxygens_on_Hf": 0.56}}, "Si_O_Si_bridges": 44, "oxygens_on_one_Si": 9, "O_O_bonds": 0}, "structure_from_the_learned_potentials": {"cell_angstrom": [10.5, 10.5, 29.0], "elements": "Si O O O O Si O Si O O O O O O O O Si O O O O Si Si O Si Si Si Si O O O O O O O O O Si O O O Si Si O O O Si O Si Si Si Si O O Si O O O O O O O Si Si O O Si Si O Si O O Hf O O O Hf O O Hf O Hf Hf Hf O O O Hf Hf Hf O O O O O O O O O O O Hf O Hf Hf O O O Hf Hf O Hf O Hf O O O O O Hf Hf O O O O O Hf O O O O Hf Hf O Hf O O O O O O O Hf Hf B O O O O B B O Ba O Ba O O B B O O B O", "tags": "1111100110011010000000000111011101111111110010011001101101101011000000012121111111212112121212121221222211211111112122222122211122122111222212221111111111111111111", "positions_angstrom": [[2.557, 9.871, 11.302], [5.958, 3.844, 11.484], [5.629, 0.257, 14.457], [2.079, 8.227, 11.341], [3.818, 10.426, 10.339], [8.188, 0.898, 6.923], [1.486, 5.811, 5.274], [4.377, 0.455, 13.349], [10.236, 6.858, 11.579], [5.612, 6.841, 7.271], [10.018, 4.666, 8.534], [8.459, 3.354, 10.405], [3.748, 9.703, 12.628], [2.063, 1.444, 7.894], [8.546, 9.244, 10.624], [3.98, 1.221, 5.946], [5.26, 0.381, 6.516], [0.76, 6.857, 7.59], [5.217, 0.581, 8.117], [10.128, 4.132, 6.027], [8.543, 2.496, 7.25], [6.962, 6.324, 8.069], [1.515, 7.2, 6.183], [6.756, 0.891, 6.111], [4.861, 9.972, 9.225], [1.35, 6.795, 11.242], [9.932, 2.631, 10.647], [0.13, 0.553, 12.741], [9.312, 0.175, 5.949], [3.324, 3.599, 12.05], [7.99, 5.382, 11.876], [1.878, 5.698, 12.338], [3.102, 7.544, 6.397], [9.948, 9.568, 12.725], [4.922, 1.581, 12.328], [7.414, 10.13, 13.092], [6.223, 9.412, 9.861], [1.054, 3.86, 15.228], [1.425, 10.316, 10.09], [10.382, 1.79, 9.328], [6.781, 5.408, 9.476], [4.847, 3.191, 12.509], [1.259, 4.335, 5.988], [4.125, 8.691, 8.532], [1.522, 5.991, 9.825], [7.865, 5.227, 7.204], [2.407, 1.551, 6.264], [8.138, 7.747, 12.849], [9.013, 6.412, 12.526], [0.943, 5.465, 8.411], [9.067, 4.085, 7.282], [7.689, 9.18, 9.241], [0.03, 0.895, 14.335], [0.387, 9.993, 7.813], [8.45, 9.214, 12.229], [10.113, 4.454, 15.708], [1.448, 0.438, 5.568], [9.723, 1.565, 11.871], [5.106, 3.493, 14.102], [7.754, 7.709, 8.502], [0.681, 3.593, 11.145], [8.077, 10.421, 8.268], [7.277, 4.468, 10.743], [1.79, 4.074, 12.265], [0.643, 8.482, 5.631], [5.111, 9.277, 6.192], [0.287, 9.986, 6.19], [4.492, 8.036, 7.075], [2.027, 2.975, 5.53], [0.948, 0.635, 8.814], [1.867, 4.512, 7.491], [1.696, 0.426, 12.398], [8.622, 9.732, 22.187], [5.977, 2.669, 19.435], [4.741, 9.725, 23.674], [3.503, 2.812, 19.933], [10.228, 8.152, 19.548], [8.738, 2.729, 20.088], [7.446, 9.77, 15.542], [2.314, 2.995, 18.252], [6.095, 9.863, 19.469], [4.994, 8.042, 19.588], [0.787, 0.97, 23.284], [1.689, 0.668, 15.319], [7.507, 0.983, 21.904], [9.225, 6.276, 19.899], [4.009, 3.137, 17.088], [6.038, 0.978, 23.298], [7.42, 2.937, 18.092], [3.379, 6.216, 22.193], [3.719, 9.72, 20.18], [1.932, 9.718, 23.712], [6.419, 6.331, 19.892], [4.741, 6.22, 23.675], [6.355, 7.869, 17.787], [1.933, 6.215, 23.712], [0.974, 10.38, 17.033], [7.186, 6.232, 23.726], [1.936, 2.717, 23.711], [0.81, 10.081, 19.327], [4.791, 4.476, 21.71], [0.789, 7.969, 23.289], [4.787, 0.973, 21.712], [0.788, 4.468, 23.288], [5.165, 4.708, 19.656], [6.88, 2.718, 16.222], [4.744, 2.728, 23.667], [1.194, 3.456, 13.668], [5.077, 2.119, 15.81], [6.972, 9.842, 17.637], [8.784, 4.452, 18.16], [4.601, 0.877, 19.445], [2.242, 4.938, 15.467], [10.164, 4.278, 19.586], [10.034, 0.982, 21.7], [1.391, 4.64, 18.81], [10.038, 7.977, 21.705], [4.791, 7.968, 21.715], [9.991, 9.732, 23.658], [6.038, 4.478, 23.3], [8.624, 6.232, 22.193], [3.83, 6.17, 20.015], [7.509, 7.98, 21.907], [7.187, 2.729, 23.72], [7.184, 9.729, 23.717], [8.961, 8.118, 17.976], [7.772, 6.355, 18.26], [8.897, 9.65, 20.137], [2.26, 0.968, 21.896], [9.992, 6.226, 23.666], [8.335, 6.09, 16.051], [8.622, 2.732, 22.189], [3.377, 9.719, 22.195], [5.416, 0.645, 17.377], [9.679, 0.939, 19.602], [2.013, 9.29, 14.831], [10.036, 4.48, 21.704], [2.265, 7.967, 21.903], [7.509, 4.485, 21.909], [2.261, 4.468, 21.898], [8.266, 0.94, 18.102], [9.995, 2.728, 23.66], [6.04, 7.975, 23.302], [3.377, 2.72, 22.19], [9.25, 5.451, 15.284], [1.552, 7.203, 15.711], [1.415, 2.606, 16.216], [1.374, 7.424, 18.742], [3.784, 7.6, 14.974], [6.89, 10.178, 14.369], [2.216, 6.089, 16.186], [2.707, 0.829, 18.325], [5.373, 5.839, 15.524], [3.491, 1.231, 14.56], [9.833, 8.545, 15.448], [2.874, 6.117, 17.362], [3.606, 8.149, 18.187], [1.559, 0.042, 18.254], [2.605, 7.249, 18.185], [0.503, 2.331, 19.011], [6.266, 4.833, 17.912], [2.571, 8.068, 15.11], [9.522, 5.895, 13.978]]}, "structure_after_r2SCAN": {"cell_angstrom": [10.5, 10.5, 29.0], "elements": "Si O O O O Si O Si O O O O O O O O Si O O O O Si Si O Si Si Si Si O O O O O O O O O Si O O O Si Si O O O Si O Si Si Si Si O O Si O O O O O O O Si Si O O Si Si O Si O O Hf O O O Hf O O Hf O Hf Hf Hf O O O Hf Hf Hf O O O O O O O O O O O Hf O Hf Hf O O O Hf Hf O Hf O Hf O O O O O Hf Hf O O O O O Hf O O O O Hf Hf O Hf O O O O O O O Hf Hf B O O O O B B O Ba O Ba O O B B O O B O", "tags": "1111100110011010000000000111011101111111110010011001101101101011000000012121111111212112121212121221222211211111112122222122211122122111222212221111111111111111111", "positions_angstrom": [[2.61, 9.905, 11.281], [6.035, 3.856, 11.348], [5.851, 0.26, 14.302], [2.168, 8.252, 11.306], [3.793, 10.496, 10.268], [8.188, 0.898, 6.923], [1.486, 5.811, 5.274], [4.589, 0.463, 13.208], [10.34, 6.866, 11.42], [5.612, 6.841, 7.271], [10.018, 4.666, 8.534], [8.522, 3.387, 10.346], [3.886, 9.734, 12.52], [2.063, 1.444, 7.894], [8.631, 9.176, 10.524], [3.98, 1.221, 5.946], [5.26, 0.381, 6.516], [0.76, 6.857, 7.59], [5.217, 0.581, 8.117], [10.128, 4.132, 6.027], [8.543, 2.496, 7.25], [6.962, 6.324, 8.069], [1.515, 7.2, 6.183], [6.756, 0.891, 6.111], [4.861, 9.972, 9.225], [1.464, 6.81, 11.164], [9.987, 2.668, 10.569], [0.203, 0.606, 12.67], [9.312, 0.175, 5.949], [3.426, 3.572, 11.862], [8.037, 5.452, 11.767], [1.983, 5.691, 12.244], [3.102, 7.544, 6.397], [10.107, 9.595, 12.56], [5.098, 1.583, 12.166], [7.562, 10.141, 12.891], [6.232, 9.422, 9.865], [1.347, 3.862, 15.046], [1.397, 10.368, 10.138], [10.374, 1.797, 9.262], [6.782, 5.426, 9.444], [4.946, 3.189, 12.348], [1.259, 4.335, 5.988], [4.125, 8.691, 8.532], [1.644, 5.992, 9.763], [7.865, 5.227, 7.204], [2.407, 1.551, 6.264], [8.358, 7.749, 12.83], [9.154, 6.394, 12.392], [0.943, 5.465, 8.411], [9.067, 4.085, 7.282], [7.687, 9.174, 9.214], [0.095, 0.89, 14.268], [0.387, 9.993, 7.813], [8.611, 9.189, 12.114], [10.447, 4.501, 15.564], [1.448, 0.438, 5.568], [9.811, 1.628, 11.815], [5.257, 3.531, 13.912], [7.754, 7.709, 8.502], [0.763, 3.622, 11.008], [8.077, 10.421, 8.268], [7.345, 4.494, 10.662], [1.905, 4.069, 12.105], [0.643, 8.482, 5.631], [5.111, 9.277, 6.192], [0.287, 9.986, 6.19], [4.492, 8.036, 7.075], [2.027, 2.975, 5.53], [0.948, 0.635, 8.814], [1.867, 4.512, 7.491], [1.806, 0.488, 12.42], [9.114, 9.842, 21.874], [6.436, 2.769, 19.137], [5.233, 9.836, 23.36], [3.966, 2.952, 19.639], [10.661, 8.271, 19.232], [9.184, 2.829, 19.788], [7.738, 9.811, 15.318], [2.731, 3.093, 17.982], [6.547, 9.952, 19.208], [5.406, 8.121, 19.265], [1.279, 1.081, 22.971], [1.906, 0.706, 15.019], [7.999, 1.094, 21.591], [9.68, 6.394, 19.584], [4.426, 3.279, 16.855], [6.53, 1.088, 22.985], [7.828, 3.031, 17.749], [3.871, 6.327, 21.88], [4.177, 9.812, 19.864], [2.424, 9.829, 23.398], [6.849, 6.394, 19.614], [5.233, 6.33, 23.362], [6.742, 7.952, 17.526], [2.426, 6.326, 23.399], [1.432, 10.439, 16.801], [7.678, 6.342, 23.412], [2.428, 2.827, 23.398], [1.269, 10.183, 19.087], [5.283, 4.586, 21.397], [1.281, 8.079, 22.976], [5.279, 1.084, 21.399], [1.28, 4.579, 22.974], [5.565, 4.771, 19.331], [7.219, 2.829, 15.89], [5.236, 2.838, 23.354], [1.364, 3.392, 13.501], [5.413, 2.186, 15.586], [7.455, 9.91, 17.431], [9.177, 4.542, 17.888], [5.063, 0.975, 19.146], [2.568, 4.911, 15.211], [10.59, 4.386, 19.276], [10.526, 1.093, 21.387], [1.812, 4.757, 18.483], [10.53, 8.087, 21.392], [5.283, 8.078, 21.402], [10.483, 9.842, 23.345], [6.53, 4.589, 22.987], [9.116, 6.342, 21.88], [4.26, 6.272, 19.698], [8.001, 8.09, 21.594], [7.679, 2.84, 23.407], [7.676, 9.84, 23.404], [9.314, 8.28, 17.7], [8.163, 6.444, 17.998], [9.336, 9.769, 19.819], [2.752, 1.079, 21.583], [10.485, 6.337, 23.353], [8.684, 6.165, 15.835], [9.114, 2.843, 21.876], [3.869, 9.83, 21.881], [5.876, 0.758, 17.152], [10.119, 1.058, 19.293], [2.196, 9.304, 14.569], [10.528, 4.59, 21.391], [2.757, 8.077, 21.59], [8.001, 4.596, 21.596], [2.753, 4.578, 21.585], [8.721, 1.063, 17.775], [10.487, 2.838, 23.347], [6.532, 8.086, 22.989], [3.869, 2.83, 21.876], [9.561, 5.451, 15.09], [1.814, 7.155, 15.318], [1.742, 2.612, 16.008], [1.75, 7.562, 18.304], [4.03, 7.671, 14.622], [7.113, 10.2, 14.187], [2.535, 6.114, 15.842], [3.153, 0.943, 18.078], [5.672, 5.949, 15.255], [3.746, 1.271, 14.408], [10.133, 8.54, 15.202], [3.268, 6.251, 16.969], [4.019, 8.247, 17.86], [2.026, 0.13, 18.011], [2.999, 7.378, 17.787], [0.941, 2.449, 18.744], [6.674, 4.935, 17.604], [2.8, 8.094, 14.772], [9.746, 5.751, 13.743]]}, "run_times": ["melt and quench of 2 cells with the learned potential PET-MAD, 64 runs (163 atoms): 2,264 to 5,945 s each on 4 vCPUs (AMD EPYC, Intel Xeon).", "r²SCAN relaxation, 128 runs (163 atoms): 100 to 1,123 s each on 16 vCPUs (AMD EPYC, Intel Xeon).", "HSE06 single point, 4 runs (163 atoms): 363 to 443 s each on 16 vCPUs (AMD EPYC)."]}